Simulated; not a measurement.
{"formula": "V5Ge3", "space_group": "I4/mcm", "property": "relaxed structure and ground state", "method": {"name": "rVV10", "program": "VASP 6.6.1", "in_general": "The crystal is relaxed with density functional theory in VASP, a plane-wave PAW code, using rVV10, a nonlocal van der Waals functional, with spin. DFT starts from a learned potential's guess (PET-MAD or PET-OMat) where that lies near the starting structure, and from the starting structure too where the guess goes far. A few collinear magnetic orders are tried wherever a moment survives, and the relaxation keeps the starting symmetry unless such an order lowers it. All this is at 0 K, for perfectly ordered crystals, without zero-point energy, spin–orbit coupling or a Hubbard U. VASP gives the energies, forces and stresses, and our own optimiser moves the atoms and the cell, with the stress corrected for the finite cutoff."}, "values": {"volume_Å3_per_atom": 14.07, "density_g_per_cm3": 6.97, "formation_energy_eV_per_atom": -0.284, "band_gap_eV": 0.0, "magnetic_order": "none"}, "structure": {"cell": {"a": 9.617, "c": 4.866}, "sites": [["V", "4b", 0, 0.5, 0.25], ["V", "16k", 0.0754, 0.2292, 0], ["Ge", "4a", 0, 0, 0.25], ["Ge", "8h", 0.1662, 0.6662, 0]], "relaxed_in": "rVV10", "starting_structure": "a calculated one from the Materials Project", "before_relaxation": {"space_group": "I4/mcm", "cell": {"a": 9.576, "c": 4.853}, "sites": [["V", "4b", 0, 0.5, 0.25], ["V", "16k", 0.0749, 0.2286, 0], ["Ge", "4a", 0, 0, 0.25], ["Ge", "8h", 0.1664, 0.6664, 0]]}}, "notes_on_the_results": {"notes": ["Relaxed V₅Ge₃: space group I4/mcm, 16 atoms in the primitive cell, 14.07 Å³ per atom, 6.97 g/cm³", "Neighbours: V1 has 10 V (2 at 2.43 and 8 at 2.96 Å) and 4 Ge at 2.57 Å. V2 has 6 Ge at 2.53 to 2.77 Å and 9 V at 2.66 to 3.28 Å. Ge1 has 2 Ge at 2.43 Å and 8 V at 2.62 Å. Ge2 has 10 V at 2.53 to 2.77 Å.", "Formation energy: −0.284 eV per atom, from bcc V (space group Im-3m) and Ge (space group Fd-3m).", "Magnetism: no moments. No lower state came from starting with parallel or opposed spins.", "Band gap (rVV10): none, so it is a metal. The density of states at the Fermi level, averaged over about 0.1 eV, is 0.63 per eV per atom."]}, "run_times": {"this_calculation": ["VASP, rVV10 single point, 16 runs: from 74 s (16 atoms, 24 k-points, spin-polarised, light settings) to 18 min (32 atoms, 80 k-points, spin-polarised, light settings) on 32 vCPUs, summing to 1.7 h.", "The learned potential PET-OMat, finite-difference Hessian to precondition DFT's relaxation (16 atoms): 13 s on 4 vCPUs (Intel Xeon).", "VASP, rVV10 relaxation (16 atoms, 81 k-points, 4 steps): 7.2 min on 32 vCPUs (Intel Xeon).", "VASP, rVV10 single point with band energies (16 atoms, 192 k-points, bands at 82 k-points): 8.9 min on 32 vCPUs (Intel Xeon).", "Together these used 63 vCPU-hours."]}}